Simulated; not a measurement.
{"formula": "Ba2CaTeO6", "space_group": "Fm-3m", "property": "point defect", "of": {"defect": "N on O's site"}, "method": {"name": "HSE06 supercell at one k-point, with the atoms held where r²SCAN left them after a search in PBEsol, and corrected for its size", "program": "VASP 6.6.1, with our DFT code for the band gap and the permittivities, and pydefect 0.10.1 for the correction", "known_error": "Only two deep acceptors' levels were checked, which were 0.06 and 0.13 eV deeper than measured."}, "notes": ["Charges from +1 to −1 were calculated, in a supercell of 60 atoms whose images lie 10.3 Å apart. There, at one mean-value k-point, away from Γ, VASP relaxed nine defect structures with PBEsol, and then, with r²SCAN, the best at each charge that the defect held. A relaxation stops, often at its first step in the second functional, once it is predicted to gain under 4 meV more in the first or 8 meV in the second, and that gain is counted. One that runs out of steps may have up to 50 meV left. The size correction (after Kumagai and Oba) uses a static permittivity of 17.1.", "VASP then ran HSE06 on three of the defect's structures and on the perfect cell, with the atoms held. Those are the states that were stable in r²SCAN or might become so, and the hybrid hasn't tested any other charge. The valence-band top is the perfect cell's highest level, moved by r²SCAN's step from its k-point to the true top, and the gap of 5.2 eV is HSE06's by our DFT code. These values leave out spin–orbit coupling, which hardly changes the ground state's gap.", "Each charge's spin was chosen at a k-point that splits degenerate levels, and in PBEsol unless another came close there, so a higher one may be the true one. Only the nearest neighbours are listed, so longer bonds may be left out.", "The remaining notes are on the crystal's structure and ground state.", "The gap in r²SCAN is typically 20 to 30% too narrow, by our tests."], "caution": "Some of these results are doubtful; see the notes after them.", "values": {"host_band_gap_eV": 5.22, "stable_charges": [1, 0, -1], "transition_levels": [{"charges": "+1/0", "above_valence_band_eV": 1.26, "below_conduction_band_eV": 3.97}, {"charges": "0/-1", "above_valence_band_eV": 2.29, "below_conduction_band_eV": 2.93}]}, "structure": {"cell": {"a": 8.409}, "sites": [["Ba", "8c", 0.25, 0.25, 0.25], ["Ca", "4a", 0, 0, 0], ["Te", "4b", 0.5, 0.5, 0.5], ["O", "24e", 0.2705, 0, 0]], "relaxed_in": "r²SCAN", "starting_structure": "a calculated one from the Materials Project"}, "ground_state": {"method": "r²SCAN", "program": "our DFT code", "energy_above_hull_meV_per_atom": 0, "magnetic_order": "none"}, "notes_on_the_results": {"notes": ["As the Fermi level rises through the gap, the defect's charge goes from +1 to 0, then −1. (+1/0) lies 1.26 eV above the valence-band top and 3.97 eV below the conduction-band bottom. (0/−1) lies 2.29 eV above the valence-band top and 2.93 eV below the conduction-band bottom.", "Counting from the valence-band top, the study from r²SCAN's energies, in the same gap, has (+1/0) at 1.33 eV; (0/−1) at 2.35 eV.", "At a charge of −1, it has 1 Te at 1.91 Å and 1 Ca at 2.26 Å, where O had 1 Te at 1.93 Å and 1 Ca at 2.27 Å. At a charge of 0, with one unpaired electron and 78% of the atoms' spin on one N, it has 1 Te at 1.98 Å and 1 Ca at 2.34 Å, where O had 1 Te at 1.93 Å and 1 Ca at 2.27 Å. At a charge of +1, with two unpaired electrons and 77% of the atoms' spin on one N, it has 1 Te at 2.03 Å and 1 Ca at 2.40 Å, where O had 1 Te at 1.93 Å and 1 Ca at 2.27 Å.", "HSE06 often makes so wide a gap too narrow, by a few tenths of an eV or, in the widest, by over 2 eV, so levels may lie further from one edge or both than is given, and one just inside the true gap may be missed."]}, "run_times": {"this_property": ["Our DFT code, HSE06 single point with band energies (10 atoms, 4×4×4 k-mesh, bands at 1 k-point): 30 s on 16 vCPUs (AMD EPYC).", "Our DFT code, r²SCAN single point with band energies (10 atoms, 5×5×5 k-mesh, bands at 4 k-points): 4 s on 4 vCPUs (AMD EPYC).", "Our DFT code, r²SCAN DFPT Γ-point phonons, permittivity and Born charges with their ground state (10 atoms, 4×4×4 k-mesh, further k-points of its own for the field's response): 63 s on 4 vCPUs (Intel Xeon Platinum 8488C).", "pydefect, finite-size charge corrections, 11 runs: 2 to 3 s each on 4 vCPUs, summing to 24 s.", "Its runs, timed or not, include those on the perfect crystal, and the semilocal search for the defect's structures."]}}